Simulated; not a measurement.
{"formula": "Ba4B11O20F", "space_group": "Cmc2_1", "property": "dielectric response", "method": {"name": "r²SCAN perturbation theory, at 0 K", "program": "dft", "known_error": "In our tests against measurements, in r²SCAN, electronic permittivities of main-group and closed-shell compounds were typically 4% too high (65 crystals)."}, "notes": ["The indices and the reflectance, at normal incidence, hold well below the gap and above the vibrations, and the polarisability is by Clausius and Mossotti's relation. A single permittivity is a mean over directions, and the single index and the reflectance follow from the mean electronic permittivity. The principal indices are listed lowest first, and the birefringence is their spread.", "Tensors have x along a and y in the plane of a and b, and a Born tensor is that of the atom at its site's listed position, with a row for each direction of the field. An element's sites are numbered in the structure's order.", "The listed frequencies are harmonic, at Γ and transverse, with each degenerate set given once, and a negative one is imaginary. Stability away from Γ wasn't calculated.", "The remaining notes are on the crystal's structure and ground state.", "The gap in r²SCAN is typically 20 to 30% too narrow, by our tests."], "structure": {"cell": {"a": 18.841, "b": 10.727, "c": 8.648}, "sites": [["Ba", "4a", 0, 0.0845, 0], ["Ba", "4a", 0, 0.3283, 0.3689], ["Ba", "8b", 0.1728, 0.2519, 0.7037], ["B", "4a", 0, 0.3279, 0.7795], ["B", "8b", 0.0652, 0.4167, 0.0112], ["B", "8b", 0.148, 0.2536, 0.1033], ["B", "8b", 0.1627, 0.0993, 0.3143], ["B", "8b", 0.1798, 0.032, 0.0493], ["B", "8b", 0.19, 0.4671, 0.0295], ["O", "4a", 0, 0.2421, 0.6663], ["O", "4a", 0, 0.4761, 0.0544], ["O", "8b", 0.063, 0.369, 0.8481], ["O", "8b", 0.08, 0.3129, 0.1144], ["O", "8b", 0.1224, 0.4878, 0.5188], ["O", "8b", 0.1425, 0.1435, 0.0029], ["O", "8b", 0.1535, 0.0794, 0.4688], ["O", "8b", 0.1652, 0.0014, 0.214], ["O", "8b", 0.1713, 0.2185, 0.262], ["O", "8b", 0.203, 0.3409, 0.0395], ["O", "8b", 0.2434, 0.4471, 0.5291], ["F", "4a", 0, 0.0888, 0.2957]], "relaxed_in": "r²SCAN", "starting_structure": "a measured one from the Crystallography Open Database"}, "values": {"static_permittivity": null, "electronic_permittivity": 2.68, "ionic_permittivity": null, "refractive_index": 1.64, "principal_refractive_indices": [1.631, 1.634, 1.645], "birefringence": 0.014, "reflectance_below_the_gap": 0.058, "electronic_polarisability_Å3_per_formula_unit": 37.4, "static_permittivity_tensor": null, "electronic_permittivity_tensor": [[2.67, 0, 0], [0, 2.71, 0], [0, 0, 2.66]], "born_charges_e": [{"site": "Ba1", "mean": 2.67, "tensor": [[2.84, 0, 0], [0, 2.55, 0.27], [0, 0.31, 2.6]]}, {"site": "Ba2", "mean": 2.71, "tensor": [[2.18, 0, 0], [0, 2.71, 0.43], [0, 0.27, 3.24]]}, {"site": "Ba3", "mean": 2.69, "tensor": [[2.65, -0.18, -0.33], [-0.06, 2.75, 0.04], [-0.32, 0.08, 2.66]]}, {"site": "B1", "mean": 1.93, "tensor": [[2.35, 0, 0], [0, 1.44, 0.81], [0, 1.09, 2.01]]}, {"site": "B2", "mean": 2.34, "tensor": [[2.55, 0.08, 0.24], [-0.06, 2.2, -0.01], [0.23, 0, 2.28]]}, {"site": "B3", "mean": 2.38, "tensor": [[2.3, -0.21, 0.11], [-0.02, 2.69, -0.34], [0.1, -0.14, 2.13]]}, {"site": "B4", "mean": 2.08, "tensor": [[0.78, 0.02, -0.12], [0.14, 2.46, -0.13], [-0.24, -0.2, 3.01]]}, {"site": "B5", "mean": 2.45, "tensor": [[2.53, -0.17, -0.02], [-0.38, 2.42, 0.15], [0.07, 0.25, 2.38]]}, {"site": "B6", "mean": 2.03, "tensor": [[2.86, 0.3, 0.07], [0.22, 2.65, -0.08], [0.19, -0.08, 0.59]]}, {"site": "O1", "mean": -1.75, "tensor": [[-1.45, 0, 0], [0, -1.56, -0.36], [0, -0.38, -2.26]]}, {"site": "O2", "mean": -1.74, "tensor": [[-2.18, 0, 0], [0, -1.62, -0.01], [0, 0.05, -1.42]]}, {"site": "O3", "mean": -1.71, "tensor": [[-1.94, -0.19, -0.37], [-0.09, -1.21, -0.45], [-0.34, -0.64, -1.97]]}, {"site": "O4", "mean": -1.76, "tensor": [[-1.93, 0.44, 0.02], [0.46, -1.78, 0.3], [-0.01, 0.34, -1.58]]}, {"site": "O5", "mean": -1.61, "tensor": [[-2.45, 0.12, -0.18], [0.17, -1.58, 0.06], [-0.28, 0.04, -0.82]]}, {"site": "O6", "mean": -1.77, "tensor": [[-1.55, 0.33, -0.08], [0.31, -2.24, -0.08], [-0.11, -0.1, -1.52]]}, {"site": "O7", "mean": -1.71, "tensor": [[-1.02, 0.14, -0.06], [0.06, -1.65, 0.43], [-0.01, 0.48, -2.47]]}, {"site": "O8", "mean": -1.64, "tensor": [[-0.85, 0.04, 0.21], [0.06, -1.86, -0.33], [0.16, -0.3, -2.21]]}, {"site": "O9", "mean": -1.63, "tensor": [[-1.13, 0.05, -0.18], [-0.07, -1.9, 0.64], [-0.09, 0.57, -1.86]]}, {"site": "O10", "mean": -1.66, "tensor": [[-1.61, -0.2, 0.01], [-0.27, -2.36, 0.26], [0.04, 0.27, -1.01]]}, {"site": "O11", "mean": -1.69, "tensor": [[-2.57, 0.48, 0.01], [0.5, -1.6, 0.12], [-0.05, 0.18, -0.9]]}, {"site": "F", "mean": -1.37, "tensor": [[-0.96, 0, 0], [0, -1.54, 0.25], [0, 0.2, -1.61]]}], "infrared_active_frequencies_cm-1": [29, 34, 36, 46, 50, 57, 66, 70, 74, 76, 83, 85, 87, 87, 87, 96, 97, 98, 102, 108, 117, 118, 119, 128, 128, 133, 136, 146, 153, 155, 156, 168, 175, 177, 182, 188, 200, 212, 224, 227, 237, 254, 260, 262, 266, 274, 277, 293, 300, 304, 304, 330, 333, 336, 338, 342, 350, 356, 362, 378, 384, 405, 416, 417, 417, 437, 454, 460, 462, 469, 478, 481, 486, 498, 515, 518, 524, 553, 557, 569, 577, 581, 585, 613, 618, 640, 642, 661, 662, 678, 690, 692, 695, 696, 699, 705, 709, 709, 714, 730, 733, 739, 748, 751, 753, 754, 754, 758, 761, 815, 822, 834, 861, 864, 874, 895, 898, 898, 914, 916, 920, 927, 942, 948, 955, 959, 970, 976, 977, 993, 998, 1009, 1022, 1025, 1040, 1056, 1103, 1112, 1113, 1115, 1125, 1126, 1138, 1142, 1156, 1168, 1177, 1238, 1324, 1332, 1343, 1351, 1356, 1359, 1373, 1382, 1394, 1394, 1399, 1421, 1426, 1453], "permittivity_that_each_adds": null, "other_optical_frequencies_cm-1": [-48, 49, 58, 75, 81, 87, 94, 119, 129, 138, 166, 186, 219, 259, 297, 307, 327, 344, 381, 398, 477, 485, 513, 534, 558, 583, 605, 630, 682, 711, 720, 740, 749, 775, 836, 853, 873, 902, 931, 963, 987, 1022, 1076, 1103, 1115, 1155, 1231, 1327, 1369, 1428, 1443], "highest_polar_longitudinal_frequency_cm-1": 1453}, "ground_state": {"method": "r²SCAN", "program": "dft", "energy_above_hull_meV_per_atom": 0, "magnetic_order": "none"}, "notes_on_the_results": {"notes": ["The static permittivity is too unsure to count as a result. A vibration at Γ is imaginary, at 48i cm⁻¹, so in r²SCAN the crystal would distort, unless zero-point motion or heat holds it. The ions' response holds only at a minimum. Moving the atoms along the vibration at 48i cm⁻¹ would lower the space group to P2_1. As calculated, the static permittivity would be 19.8 along a, 13.1 along b and 9.55 along c, with a mean of 14.1.", "The lowest optical vibration's kinetic energy is 77% O and 14% Ba, and the highest one's 68% B and 32% O.", "By site, the lowest vibration's kinetic energy is 28% O3, 28% O1 and 16% O5."]}, "run_times": {"this_property": ["r²SCAN DFPT Γ-point phonons, permittivity and Born charges with their ground state (72 atoms, 16 k-points, further k-points of its own for the field's response): 13 min on 16 vCPUs (Intel Xeon)."]}}